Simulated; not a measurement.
{"formula": "Nb4SiC2S", "space_group": "P-6m2", "property": "Bader charges", "method": {"name": "r²SCAN, with Bader's analysis of the density", "program": "our DFT code", "known_error": "In our tests on over 100 crystals, our DFT code's and VASP's mean charges of an element differed by 0.01 e in the median, and by about 0.3 e at most, in perchlorates, where our DFT code's match a calculation with all the electrons."}, "notes": ["Sites are numbered by element in the order of the structure's list, and are given only where an element's atoms differ by 0.05 e or more.", "A Bader charge is not an oxidation state: in a salt it's usually smaller, and in an alloy it also counts how the atoms share the space.", "Our own script averages the atoms' charges, and gives any maximum of the density on a bond between two like atoms of a non-metal or metalloid to those atoms.", "Electrons between the atoms, as in an electride, count as an atom's unless the density has a maximum there."], "values": {"mean_charges_e": {"Nb": 1.48, "Si": -0.92, "C": -1.86, "S": -1.26}, "charges_of_unlike_sites_e": {"Nb1": 1.58, "Nb2": 1.37}, "mean_basin_volumes_Å3": {"Nb": 12.5, "Si": 18.9, "C": 11.6, "S": 18.6}}, "structure": {"cell": {"a": 3.287, "c": 11.837}, "sites": [["Nb", "2g", 0, 0, 0.3497], ["Nb", "2h", "1/3", "2/3", 0.1569], ["Si", "1a", 0, 0, 0], ["C", "2i", "2/3", "1/3", 0.2543], ["S", "1d", "1/3", "2/3", 0.5]], "relaxed_in": "r²SCAN", "starting_structure": "a calculated one from the Open Quantum Materials Database"}, "ground_state": {"method": "r²SCAN", "program": "our DFT code", "energy_above_hull_meV_per_atom": 65, "magnetic_order": "none"}, "run_times": {"this_property": ["Our DFT code, r²SCAN single point with Bader charges (8 atoms, 1,125 k-points): 30 s on 4 vCPUs (Intel Xeon)."]}}